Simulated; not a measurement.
{"formula": "ZrCo2Sn2", "space_group": "Pmmn", "property": "magnetic ground state among collinear orders", "method": {"name": "r²SCAN", "program": "dft", "known_error": "On metals of V to Ni other than oxides and halides in our tests, it told rightly whether a magnet has a net moment or is an antiferromagnet in 82 of 96, made strong magnets' net moments 14% too large on average, and gave moments to 13 of 22 that have no magnetic order. Its competing phases and elements may have used any of our builds. Put on one zero, their energies agreed within 0.13 meV per atom in nine of ten, but about one magnetic run in fifty ended in another state."}, "notes": ["The moments are spins alone, and a site's is that within a sphere whose radius is about 0.4 of its atom's shortest bond.", "A label such as Co1 counts that element's sites, in the structure's order.", "The values with spin–orbit coupling rest on a further run, with no atom moved and the spins started along c. All the others leave it out.", "r²SCAN puts the magnetic metals Cr, Fe and Co too low in energy beside many of their compounds, so one that has been made can seem unstable, most of all where that element is among its competing phases. r²SCAN puts grey tin, the reference for Sn, about 0.1 eV per atom too far below white tin, the metal (against the real difference in Mehl et al., arXiv:2010.07168). So a metal's formation energy can be about 0.1 eV too high for each Sn atom, as our fit to measured intermetallics also finds, with a wide scatter. That changes its energy above the hull only where elemental Sn is a competing phase.", "Plain r²SCAN's moments in the antiferromagnetic metals that we tested were about right where the measured ones are large, but 1 to 2 μB too high where those are about 2 μB or less. Plain r²SCAN also gives moments, small or large, to many metals that have no magnetic order."], "caution": "Some of these results are doubtful; see the notes after them.", "values": {"magnetic_order": "antiferromagnetic", "kind_of_order_is_decided_in_this_method": false, "net_moment_μB_per_formula_unit": 0.0, "site_moments_μB": {"Zr": [0.05, -0.05], "Co1": [0.29, -0.29], "Co2": [1.19, -1.19]}, "with_spin_orbit": {"sizes_of_spin_moments_μB": {"Co": {"from": 0.31, "to": 1.18}}}, "without_it_on_the_same_k_points": {"sizes_of_spin_moments_μB": {"Co": {"from": 0.31, "to": 1.18}}}, "list_of_orders": [{"order": "the ground state's order (spins opposed in none of the Co2–Co2 pairs at 3.08 Å, none at 4.39 Å and all at 9.32 Å)", "energy_meV_per_magnetic_atom": -1.0}, {"order": "parallel spins on Co2 with Co1 opposed", "energy_meV_per_magnetic_atom": 0}, {"order": "spins opposed in 1/4 of the Co2–Co2 pairs at 3.08 Å, half at 4.39 Å and none at 9.32 Å", "energy_meV_per_magnetic_atom": 15.0}, {"order": "spins opposed in half of the Co2–Co2 pairs at 3.08 Å, none at 4.39 Å and all at 9.32 Å", "energy_meV_per_magnetic_atom": 51}, {"order": "spins opposed in all of the Co2–Co2 pairs at 3.08 Å, none at 4.39 Å and all at 9.32 Å", "energy_meV_per_magnetic_atom": 180}]}, "structure": {"origin_choice": 2, "cell": {"a": 4.312, "b": 4.394, "c": 9.338}, "sites": [["Zr", "2a", 0.25, 0.25, 0.172], ["Co", "2b", 0.25, 0.75, 0.3292], ["Co", "2b", 0.25, 0.75, 0.9988], ["Sn", "2a", 0.25, 0.25, 0.4963], ["Sn", "2a", 0.25, 0.25, 0.8313]], "relaxed_in": "r²SCAN", "starting_structure": "a calculated one from the Alexandria database"}, "ground_state": {"method": "r²SCAN", "program": "dft", "energy_above_hull_meV_per_atom": 84}, "notes_on_the_results": {"notes": ["By their coarse meshes of k-points, the list's energies can be several meV off.", "The magnetic order is undecided, since the lowest states are too close to rank with confidence. One of them has a net moment of 0.7 μB per formula unit, and the values are for another. Spins are parallel out to 9.23 Å, and opposed in all of the Co2–Co2 pairs at 9.34 Å and in none at 9.68 Å. That leaves out the Co atoms with smaller moments. The spins form alternating (001) layers, 9.3 Å apart.", "This is the lowest state found from 12 collinear starts. The list's distances and energies, per magnetic atom, are from rougher runs with fewer k-points, on the structure relaxed from parallel spins. With the two compared states relaxed and with the full k-points, this state lies 0.6 meV per magnetic atom below the state whose large Co spins are parallel. The list leaves out further states, from +53 up. The atoms that count as magnetic here are half of the Co."]}}